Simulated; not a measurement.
{"formula": "K2VF5", "space_group": "Immm", "property": "effective masses", "method": {"name": "r²SCAN+U without spin–orbit coupling or phonons, as the bare bands' conductivity masses, averaged over each edge's carriers at 300 K", "program": "The DFT code and BoltzTraP2 26.3.1"}, "notes": ["A carrier's mass is the harmonic mean over directions.", "The distance to the next band is the least at one k-point, among the states within 0.1 eV of the edge.", "The masses are averaged over magnetic domains.", "The moments are held in their order, which a real crystal may have lost at 300 K. Another order, even of nearly the same energy, can halve or double a heavy mass.", "Values are capped at 50 mₑ. A heavier mass is only rough, and the interpolation's noise can make it far too light.", "These masses can depend strongly on the U, and with the same U two codes differed by a quarter in one of our tests. Real carriers in such a crystal may hop as small polarons, which are left out.", "The remaining notes are on the crystal's structure and ground state.", "In our tests on five chlorides and bromides, the gap in r²SCAN with a U was up to 1.5 eV too narrow. We have tested no fluoride, whose gap may be several eV too narrow.", "r²SCAN+U can choose the wrong magnetic order, or give one to a crystal that really has none."], "caution": "Some of these results are doubtful; see the notes after them.", "values": {"electron_mass_mₑ": "over 50", "electron_masses_by_direction_mₑ": {"along c": "over 50", "along b": "over 50", "along a": "over 50"}, "electron_density_of_states_mass_mₑ": 37, "effective_density_of_conduction_states_at_300_K_per_cm3": 5.7e+21, "distance_to_the_next_conduction_band_of_its_spin_eV": 1.25, "hole_mass_mₑ": "over 50", "hole_masses_by_direction_mₑ": {"along b": "over 50", "along a": "over 50", "along c": "over 50"}, "hole_density_of_states_mass_mₑ": 38, "effective_density_of_valence_states_at_300_K_per_cm3": 5.8e+21, "distance_to_the_next_valence_band_of_its_spin_eV": 0.0}, "structure": {"cell": {"a": 4.028, "b": 5.904, "c": 11.104}, "sites": [["K", "4i", 0, 0, 0.331], ["V", "2a", 0, 0, 0], ["F", "2b", 0, 0.5, 0.5], ["F", "8l", 0, 0.2275, 0.1235]], "relaxed_in": "r²SCAN+U (U = 1 eV on V)", "starting_structure": "a calculated one from the Alexandria database"}, "ground_state": {"method": "r²SCAN+U", "program": "dft", "energy_above_hull_meV_per_atom": 5, "magnetic_order": "antiferromagnetic"}, "notes_on_the_results": {"notes": ["Electrons: 850 mₑ along c, 2500 along b and 7000 along a, with a harmonic mean of 1700. Their density-of-states mass, with all bands and valleys, is 37.4 mₑ. At the edge's own wavevector, the next band of its spin lies 1.25 eV higher. Among the states within 0.1 eV of the edge, that vertical distance is no smaller.", "Holes: 120 mₑ along b, 200 along a and 1100 along c, with a harmonic mean of 210. Their density-of-states mass, with all bands and valleys, is 37.8 mₑ. At the edge's own wavevector, the next band of its spin lies 0.05 eV lower. Among the states within 0.1 eV of the edge, that vertical distance falls to zero.", "The gap of these bands, 1.98 eV, is well under HSE06's, 3.74, but HSE06 can overstate the gaps of such compounds, so either may be the nearer.", "The magnetic cell is twice as large as the crystal's primitive cell. That folds the bands, so the next band can be the same one, brought from another wavevector."], "on_the_method": {"known_error": "We have no test on magnets or on bands as narrow as its electrons' and holes', whose masses depend strongly on the functional and the U, and whose real carriers often hop as small polarons."}}, "run_times": {"this_property": ["r²SCAN+U single point with band energies, 4 runs (16 atoms, 216 k-points, spin-polarised): from 30 s (bands at 320 k-points) to 61 s (bands at 67 k-points) on 16 vCPUs, summing to 2.8 min.", "BoltzTraP2, band interpolation and Boltzmann transport (16 atoms, 6 bands, 67 irreducible k-points): 5 s on 4 vCPUs (Intel Xeon).", "Together these used 45 vCPU-minutes."]}}